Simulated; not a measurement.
{"formula": "ScTa3Fe8", "space_group": "R3m", "property": "relaxed structure and formation energy", "method": {"name": "r²SCAN", "program": "dft", "known_error": "On magnetic metals in our tests, it missed measured formation enthalpies by 0.08 eV per atom and volumes by 2% on average. Its competing phases and elements may have used any of our builds. Put on one zero, their energies agreed within 0.13 meV per atom in nine of ten, but about one magnetic run in fifty ended in another state."}, "notes": ["A learned potential took the relaxation's first steps, and DFT finished it. No distortion of lower symmetry was looked for, except any that an order of spins or orbitals brings, so the crystal may be unstable against one.", "The values with spin–orbit coupling rest on a further run, with no atom moved and the spins started along c. All the others leave it out.", "The hull is built from a list of measured and predicted phases of these elements, in the same method. Most of those were relaxed by a learned potential and then loosely by DFT, which in a few left the potential's cell as it was.", "In our tests the cohesive energies of 22 transition metals missed by 0.4 eV per atom on average, and a compound carries its elements' errors in proportion.", "The states at the Fermi level are averaged over about 0.1 eV.", "A label such as Ta1 counts that element's sites, in the structure's order.", "The formation energy is relative to hcp Sc (ferromagnetic in r²SCAN, unlike the real metal; the moments lower that metal by about 40 meV per Sc atom), bcc Ta and ferromagnetic bcc Fe.", "Our list of phases has no other structure of this formula, so none was compared.", "r²SCAN puts the magnetic metals Cr, Fe and Co too low in energy beside many of their compounds, so one that has been made can seem unstable, most of all where that element is among its competing phases. In our tests, the formation energies of CoSb, Co₂P, Zr₂Co, HfCo₂, FeGe, FeSi and Cr₃Si lay about 0.1 to 0.2 eV per atom above measured ones, but those of Pt's alloys with Cr or Fe (CrPt₃, FePt, FePt₃ and Fe₃Pt) lay about as far below.", "r²SCAN can give a metal moments that are too large, or that the real one lacks, and can choose the wrong order."], "values": {"formation_energy_eV_per_atom": -0.101, "energy_above_hull_meV_per_atom": 7, "cohesive_energy_eV_per_atom": 5.54, "band_gap_eV": 0.0, "states_at_fermi_level_per_eV_per_atom": 0.75, "unenhanced_sommerfeld_coefficient_mJ_per_K2_per_mol_of_atoms": 1.76, "density_g_per_cm3": 10.49, "volume_Å3_per_atom": 13.64, "magnetic_order": "ferrimagnetic", "kind_of_order_is_decided_in_this_method": true, "net_moment_μB_per_formula_unit": 15.37, "formation_energy_with_spin_orbit_eV_per_atom": -0.105, "band_gap_with_spin_orbit_eV": 0.0, "states_at_fermi_level_with_spin_orbit_per_eV_per_atom": 0.78, "dimensions_of_bonding": 3, "is_polar": true, "nearest_neighbours_Å": {"Fe–Fe": 2.42, "Ta–Fe": 2.82, "Sc–Fe": 2.86}, "neighbours": {"Sc": "12 Fe (9 at 2.86 and 3 at 2.87 Å) and 4 Ta (3 at 2.99 and 1 at 3.01 Å)", "Ta1": "12 Fe (3 at 2.82, 3 at 2.85 and 6 at 2.86 Å), 3 Ta at 2.97 Å and 1 Sc at 3.01 Å", "Ta2": "12 Fe (3 at 2.83, 3 at 2.85 and 6 at 2.86 Å) and 4 Ta (3 at 2.97 and 1 at 2.98 Å)", "Ta3": "12 Fe (6 at 2.85, 3 at 2.86 and 3 at 2.89 Å), 1 Ta at 2.98 Å and 3 Sc at 2.99 Å", "Fe1": "6 Fe (3 at 2.44 and 3 at 2.45 Å), 3 Sc at 2.86 Å and 3 Ta at 2.86 Å [icosahedron]", "Fe2": "6 Fe (3 at 2.42 and 3 at 2.43 Å) and 6 Ta at 2.85 Å [icosahedron]", "Fe3": "6 Fe (1 at 2.43, 4 at 2.44 and 1 at 2.45 Å), 4 Ta (1 at 2.83, 2 at 2.86 and 1 at 2.89 Å) and 2 Sc at 2.86 Å [icosahedron]", "Fe4": "6 Fe (1 at 2.42, 2 at 2.43 and 3 at 2.44 Å), 5 Ta (1 at 2.82, 2 at 2.85 and 2 at 2.86 Å) and 1 Sc at 2.87 Å [icosahedron]"}, "lowest_mixture_of_other_formulas": [{"formula": "TaFe2", "space_group": "P6_3/mmc", "share_of_atoms": 0.667, "formation_energy_eV_per_atom": -0.083, "structure_is_from": "the Materials Project"}, {"formula": "Sc3TaFe8", "space_group": "R3m", "share_of_atoms": 0.333, "formation_energy_eV_per_atom": -0.159, "structure_is_from": "Alexandria"}], "energy_above_that_mixture_meV_per_atom": 7}, "structure": {"cell": {"a": 4.873, "c": 23.88}, "sites": [["Sc", "3a", 0, 0, 0], ["Ta", "3a", 0, 0, 0.1259], ["Ta", "3a", 0, 0, 0.4991], ["Ta", "3a", 0, 0, 0.6238], ["Fe", "3a", 0, 0, 0.3121], ["Fe", "3a", 0, 0, 0.8125], ["Fe", "9b", 0.1666, 0.8334, 0.3962], ["Fe", "9b", 0.1668, 0.8332, 0.8951]], "relaxed_in": "r²SCAN", "before_relaxation": {"source": "a calculated one from the Alexandria database", "space_group": "R3m", "cell": {"a": 4.844, "c": 23.721}, "sites": [["Sc", "3a", 0, 0, 0], ["Ta", "3a", 0, 0, 0.1257], ["Ta", "3a", 0, 0, 0.5001], ["Ta", "3a", 0, 0, 0.6245], ["Fe", "3a", 0, 0, 0.3123], ["Fe", "3a", 0, 0, 0.8129], ["Fe", "9b", 0.1666, 0.8334, 0.3968], ["Fe", "9b", 0.1673, 0.8327, 0.895]]}}, "notes_on_the_results": {"notes": ["The relaxed crystal is itself among the listed phases, one from Alexandria."]}, "run_times": {"relaxation_and_ground_state": ["The learned potential PET-OMat, first guess at the structure, which DFT may not use (12 atoms): 10 s on 4 vCPUs (AMD EPYC).", "r²SCAN single point, 3 runs (12 atoms, spin-polarised): from 38 s (64 k-points) to 99 s (256 k-points, light settings) on 4 vCPUs (AMD EPYC), summing to 3.4 min.", "r²SCAN relaxation, 5 runs (spin-polarised): from 21 s (12 atoms, 256 k-points, 5 steps) to 38 s (24 atoms, 128 k-points, 6 steps) on 16 vCPUs (AMD EPYC), summing to 2.4 min.", "r²SCAN single point, 14 runs (12 atoms, 256 k-points, light settings): from 19 s to 2.1 min (spin-polarised) on 4 vCPUs (AMD EPYC), summing to 10 min.", "r²SCAN single point, 17 runs (spin-polarised): from 22 s (24 atoms, 128 k-points, light settings) to 57 s (24 atoms, 392 k-points) on 16 vCPUs, summing to 9.1 min.", "r²SCAN single point with band energies (12 atoms, 784 k-points, bands at 154 k-points, spin-polarised): 50 s on 16 vCPUs (AMD EPYC).", "r²SCAN single point with density of states (12 atoms, 108 k-points, 864-point k-mesh for the density of states, spin-polarised): 20 s on 16 vCPUs (AMD EPYC).", "r²SCAN+SOC single point with density of states (12 atoms, 108 k-points, 864-point k-mesh for the density of states): 60 s on 16 vCPUs (AMD EPYC).", "Together these used 4.6 vCPU-hours."]}}